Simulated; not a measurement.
{"conductor": "TaN (WC type)", "boundary": "(41-53) twin boundary", "disorientation_deg": 63, "series": ["The resistance of grain boundaries in TaN (WC type): twins by 180° about the boundary's normal", "The resistance of the (41-53) twin boundary in WC type conductors"], "method": "Landauer transmission at zero bias between two semi-infinite perfect crystals, from plane-wave PAW DFT in our DFT code, in r²SCAN, PBEsol and LAK (the meta-GGA of Lebeda, Aschebrock and Kümmel), all on one structure. The junction's potential comes from a slab of 283 atoms, with about 25 Å or more of each crystal, k-points that span 57 Å or more, Fermi–Dirac occupations at 300 K and no search for lower electronic states. Each crystal's potential comes from a bulk run of its own. The plane waves fade out smoothly around 510 eV in r²SCAN, 480 eV in PBEsol and 570 eV in LAK. The conductance per area, G, is averaged over the electrons' energies at 300 K, with the atoms at rest, and is summed over 1,020 inequivalent k-points in r²SCAN, which the program refined. With G₁ and G₂ the perfect crystals' ballistic conductances, the specific resistance is 1/G − (1/G₁ + 1/G₂)/2, a formula that takes the arriving electrons' directions to be randomised. 1 fΩ m² is 10⁻¹⁵ Ω m². In r²SCAN, PBEsol and LAK we left out the program's second self-consistent run, at 300 K and on refined k-points.", "structure_found_by": "The clean boundary is flat, ordered and at 0 K. 3,133 trials on interatomic potentials, ranked by the learned potential PET-MAD, proposed its forms, at the crystal's own composition. r²SCAN relaxed the best in a periodic bicrystal, whose boundaries are about 13 Å apart, and this is the lowest that ended soundly, or the simplest that ties with it. It was then set between two perfect crystals at r²SCAN's lattice, which were held at the offset of that bicrystal's grains, and r²SCAN relaxed the 19 Å between them again, in a slab with about 7 Å or more of each.", "tests": "On 15 ordered grain boundaries in 11 conductors, 25 Å of each crystal in the slab changed the resistance by at most 0.5%. Relaxing a region about 10 Å thicker around each of those boundaries changed its resistance by at most 2%. As a second code, SIESTA with TBtrans repeated 200 of our smaller ordered boundaries in PBEsol, on the same structures and by the same formula. Of those, 95 had a guest, and 183 were drawn at random. It gave no result on 2 more. Our DFT code's whole resistance differed from SIESTA's by a median 1.3%, and by at most 20%.", "lab_check": "We found no usable measurement of the resistance of a boundary or fault in such a compound. On elemental metals' clean boundaries this method missed its lab check, as in earlier studies, since real polycrystals resisted up to several times as much.", "doubts": ["Some of these results are doubtful; see the notes after them."], "results": {"r²SCAN": {"specific_resistance_fOhm_m2": 38.7, "conductance_per_fOhm_m2": 0.01438, "perfect_crystal's_ballistic_conductance_per_fOhm_m2": 0.0325, "percent_of_channels_reflected": 55.7, "program's_estimate_of_the_k_sum's_error_in_the_conductance_percent": 1.0}, "PBEsol": {"specific_resistance_fOhm_m2": 32.6, "conductance_per_fOhm_m2": 0.01785, "perfect_crystal's_ballistic_conductance_per_fOhm_m2": 0.0427, "percent_of_channels_reflected": 58.2, "program's_estimate_of_the_k_sum's_error_in_the_conductance_percent": 1.0}, "LAK": {"specific_resistance_fOhm_m2": 54.4, "conductance_per_fOhm_m2": 0.01088, "perfect_crystal's_ballistic_conductance_per_fOhm_m2": 0.0267, "percent_of_channels_reflected": 59.2, "program's_estimate_of_the_k_sum's_error_in_the_conductance_percent": 1.0}, "PBEsol+SOC": {"no_result": "It ran out of memory."}}, "range_across_methods_as_percent_of_their_mean": 52.2, "resistivity_that_one_such_boundary_across_a_line_every_10_nm_would_add_uOhm_cm": {"r²SCAN": 387, "PBEsol": 326, "LAK": 544}, "copper_calculated_likewise": {"boundary": "Σ5 (210)[001] symmetric tilt boundary", "specific_resistance_fOhm_m2": {"r²SCAN": 0.142, "PBEsol": 0.14, "LAK": 0.146}, "this_boundary's_over_that": {"r²SCAN": 270, "PBEsol": 230, "LAK": 370}}, "the_boundary": {"about": "In r²SCAN, for the clean boundary in the periodic bicrystal. A bond joins unlike atoms within 2.78 Å. An atom is disturbed if its neighbours lie, as a root mean square, over a tenth of the shortest bond from their places in either grain.", "lattice_constants_A": [2.937, 2.937, 2.885], "energy_J_m2": 3.123, "excess_volume_A3_per_A2": 0.77, "repeat's_area_A2": 44.8, "the_boundary's_plane_is": "no mirror or glide plane", "disturbed_atoms_per_nm2": 62.5, "net_bonds_missing_per_nm2": 29.0, "shortest_distances_A": {"bicrystal": {"N–N": 2.58, "N–Ta": 1.96, "Ta–Ta": 2.74}, "bulk": {"N–N": 2.88, "N–Ta": 2.23, "Ta–Ta": 2.88}}}, "its_electrons": {"method": "r²SCAN", "percent_reflected_at_0.15_eV_below_the_Fermi_level_at_it_and_0.15_eV_above": [26, 55, 96], "least_and_most_Bader_charge_e": {"between_the_crystals": {"N": [-1.75, -1.61], "Ta": [1.35, 2.01]}, "in_the_lower_crystal": {"N": -1.66, "Ta": 1.66}}}, "structure": {"repeat_in_the_plane_A": [[5.8473, 0.0, 0.0], [0.6343, 7.6651, 0.0]], "lower_crystal": {"fills_the_heights_below_A": 3.38, "vectors_A": [[5.8473, 0.0, 0.0], [0.6343, 7.6651, 0.0], [-2.2121, 1.8705, 0.4806]], "atoms_A": [["Ta", 5.817, 4.665, 4.221], ["N", 5.842, 4.139, 6.384]]}, "atoms_between_A": [["N", 2.207, 0.581, 3.5], ["Ta", 2.182, 2.795, 3.741], ["N", 5.842, 2.453, 3.98], ["Ta", 5.816, 4.666, 4.223], ["N", 3.631, 4.324, 4.461], ["Ta", 3.605, 6.535, 4.704], ["N", 1.419, 6.194, 4.942], ["Ta", 0.759, 0.741, 5.184], ["N", 4.42, 0.4, 5.422], ["Ta", 4.393, 2.614, 5.664], ["N", 2.212, 2.273, 5.901], ["Ta", 2.179, 4.485, 6.146], ["N", 5.843, 4.149, 6.381], ["Ta", 5.814, 6.353, 6.631], ["N", 3.627, 6.016, 6.868], ["Ta", 2.975, 0.558, 7.111], ["N", 0.788, 0.21, 7.338], ["Ta", 0.771, 2.431, 7.58], ["N", 4.423, 2.098, 7.829], ["Ta", 4.387, 4.318, 8.077], ["N", 2.188, 3.97, 8.315], ["Ta", 2.177, 6.162, 8.567], ["N", 5.837, 5.816, 8.806], ["Ta", 5.186, 0.396, 9.021], ["N", 3.024, 0.033, 9.267], ["Ta", 2.994, 2.281, 9.541], ["N", 0.849, 1.92, 9.631], ["Ta", 0.705, 4.054, 10.009], ["N", 4.398, 3.886, 10.163], ["Ta", 4.405, 5.975, 10.526], ["N", 2.239, 5.687, 10.749], ["Ta", 1.492, 0.238, 10.878], ["N", 5.928, 7.427, 11.037], ["N", 2.823, 1.788, 11.574], ["Ta", 2.906, 3.87, 12.025], ["Ta", 4.559, 1.186, 12.354], ["Ta", 0.865, 6.031, 12.435], ["N", 4.614, 5.157, 12.566], ["Ta", 5.664, 3.543, 13.485], ["N", 1.707, 3.015, 13.544], ["Ta", 1.54, 0.897, 13.593], ["Ta", 4.181, 6.508, 14.062], ["N", 3.552, 1.01, 14.105], ["N", 6.433, 7.117, 14.22], ["N", 3.015, 5.051, 14.964], ["Ta", 2.946, 2.895, 15.095], ["N", 5.047, 3.155, 15.407], ["Ta", 5.08, 0.97, 15.533], ["N", 1.419, 1.33, 15.794], ["Ta", 2.055, 6.672, 15.978], ["N", 4.277, 7.069, 16.284], ["Ta", 4.363, 4.89, 16.549], ["N", 0.652, 5.24, 16.861], ["Ta", 0.659, 3.04, 16.997], ["N", 2.851, 3.358, 17.242], ["Ta", 2.866, 1.125, 17.469], ["N", 5.072, 1.482, 17.718], ["Ta", 5.734, 6.928, 17.965], ["N", 2.067, 7.27, 18.186], ["Ta", 2.086, 5.067, 18.451], ["N", 4.28, 5.409, 18.702], ["Ta", 4.307, 3.185, 18.926], ["N", 0.645, 3.523, 19.171], ["Ta", 0.666, 1.315, 19.401], ["N", 2.852, 1.656, 19.639], ["Ta", 3.511, 7.111, 19.887], ["N", 5.701, 7.456, 20.13], ["Ta", 5.724, 5.24, 20.375], ["N", 2.063, 5.582, 20.614], ["Ta", 2.089, 3.367, 20.85], ["N", 4.275, 3.709, 21.093], ["Ta", 4.3, 1.497, 21.33], ["N", 0.639, 1.839, 21.572], ["Ta", 1.299, 7.292, 21.812], ["N", 3.486, 7.635, 22.053]], "upper_crystal": {"fills_the_heights_above_A": 22.174, "vectors_A": [[-5.8473, 0.0, 0.0], [-0.6343, -7.6651, 0.0], [2.2121, -1.8705, 0.4806]], "atoms_A": [["Ta", 0.665, 3.0, 17.007], ["N", 0.639, 3.526, 19.17]]}}, "notes_on_the_results": {"doubts": ["Few or none of the search's random starts led straight to this form, so a lower one may well exist.", "In r²SCAN, PBEsol and LAK: a crystal has few channels. "]}, "run_times": ["r²SCAN relaxation between two leads, in our DFT code (133 atoms): 44 s on one H100.", "r²SCAN transmission in our DFT code (283 atoms): 908 s on one H100.", "PBEsol transmission in our DFT code (283 atoms): 799 s on one H100.", "LAK transmission in our DFT code (283 atoms): 934 s on one H100.", "transmission in our DFT code, with no result as it ran out of memory, 3 runs: 9 to 14 s each on one H100.", "PBEsol+SOC transmission in our DFT code, in which at least one calculation stopped for want of memory, 3 runs: 3 to 6 s each on 32 vCPUs (AMD EPYC, Intel Xeon)."]}